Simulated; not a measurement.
{"formula": "TbPtSb", "space_group": "F-43m", "property": "Raman spectrum", "method": {"name": "harmonic modes at Γ, from force constants, Born charges and Raman tensors by perturbation theory in r²SCAN, with Placzek's formula for a powder's areas at 532 nm and 300 K, off resonance", "program": "Our DFT code, with our own scripts for the modes, their symmetries and their areas", "known_error": "In our tests on 40 insulators, half of 110 measured Raman lines were met within 1.4%, and nine in ten within 7%."}, "notes": ["Strongest means of largest area. Widths aren't calculated, and a narrow line may stand taller.", "Only a few kinds of bond are examined in naming a mode's motion, so it may also stretch others.", "Polar modes are given at their transverse frequencies, with only the Raman area that is scattered within about 15 cm⁻¹ of those. Their longitudinal and oblique waves scatter at other frequencies, and are left out of the lines, the total and the shares.", "Our tests of these vibrations against measurement had no crystal with a partly filled 4f shell in the core.", "Stability away from Γ wasn't calculated.", "The values leave out spin–orbit coupling.", "The remaining notes are on the crystal's structure and ground state.", "Tb is calculated as trivalent, with its 4f electrons held in the core, so their moment and levels are left out. Its PAW file is pslibrary's, regenerated with an added f projector that was set by agreement with VASP.", "The ground state's band edges weren't searched for again with spin–orbit coupling, so its gap with that may be too wide. The ground state's two gaps alone don't show whether spin–orbit coupling has inverted the bands.", "With spin–orbit coupling a gap in r²SCAN is usually too narrow, unless the bands are inverted, so it needn't be nearer the real one than the gap without.", "The ground state's values with spin–orbit coupling are our DFT code's without it, plus the changes that VASP finds in r²SCAN, since our DFT code can't add it with our PAW files that hold 4f electrons in the core."], "caution": "Some of these results are doubtful; see the notes after them.", "values": {"lines_allowed_by_symmetry": 2, "strongest_line_cm-1": null, "strongest_line_percent_of_area": null, "strongest_line_efficiency_1e-9_per_cm_per_sr": null, "total_efficiency_1e-9_per_cm_per_sr": null, "lines": [{"frequency_cm-1": 123, "symmetry": "T2", "area_percent_of_strongest": null, "kinetic_energy_and_motion": "Pt 54%, Sb 39%; stretches Pt–Sb"}, {"frequency_cm-1": 153, "symmetry": "T2", "area_percent_of_strongest": null, "kinetic_energy_and_motion": "Tb 59%, Sb 36%"}], "optical_modes_by_where_symmetry_allows_them": {"Raman and infrared": "2T2"}, "mean_electronic_permittivity": 17.86}, "structure": {"cell": {"a": 6.59}, "sites": [["Tb", "4a", 0, 0, 0], ["Pt", "4c", 0.25, 0.25, 0.25], ["Sb", "4b", 0.5, 0.5, 0.5]], "relaxed_in": "r²SCAN", "starting_structure": "a calculated one from the Materials Project"}, "ground_state": {"method": "r²SCAN", "program": "our DFT code", "energy_above_hull_meV_per_atom": 0, "magnetic_order_without_4f_moments": "none"}, "notes_on_the_results": {"notes": ["In r²SCAN the least direct gap is only 0.47 eV, under our limit of 0.7 eV, below which a response of third order depends strongly on the gap, and may not be converged. So the lines' areas are unsettled, and nothing that rests on them counts as a value.", "By the unsettled areas, the line of largest area, at 123 cm⁻¹ and of symmetry T2, has an efficiency of 98059 × 10⁻⁹ per cm and steradian, and 87% of the area of all the transverse lines. Together, they have 112323 × 10⁻⁹ per cm and steradian.", "With a least direct gap of only 0.47 eV in r²SCAN, the Raman strengths are rough, and in our test a gap of 1.2 eV gave ZnO the wrong strongest line. They grow fast as a gap narrows, so any error in the gap shows in them, and a laser of 2.33 eV that is near the real gap, or above it, gives other strengths, by resonance.", "The remaining notes are on the crystal's structure and ground state.", "Without spin–orbit coupling, a narrow gap in r²SCAN of a compound of Sb, Te, Hg or Tl can be too wide as well as too narrow."]}, "run_times": {"this_property": ["Our DFT code, r²SCAN DFPT Γ-point phonons, permittivity and Born charges with their ground state (3 atoms, 8×8×8 k-mesh, 10×10×10 non-uniform k-mesh for the field's response in a reduced basis): 2.0 min on 4 vCPUs (AMD EPYC).", "Our DFT code, r²SCAN DFPT Raman tensors and χ⁽²⁾ with their ground state (3 atoms, 5×5×5 k-mesh, 8×8×8 non-uniform k-mesh for the field's response in a reduced basis): 2.0 min on 16 vCPUs (AMD EPYC).", "Together these used 40 vCPU-minutes."]}}